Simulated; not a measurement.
{"formula": "IrIn3", "space_group": "Pnma", "property": "surface energy and work function", "of": {"face": "(0 1 0)", "termination": "In, with IrIn at 1.64 Å beneath it as cut"}, "method": {"name": "r²SCAN on a slab", "program": "dft", "known_error": "In our r²SCAN tests, work functions were 0.2 eV too low on average and up to 0.7 (37 faces of 16 crystals), and five elements' mean surface energies within 21% of measurement; compounds' are untested."}, "notes": ["The surface stress is rough: in our test on one face of a metal, it went from 0.8 to 1.9 N/m with the mesh and the thickness.", "The cut breaks 35.0 In–In (3.05 to 3.52 Å) and 10.0 Ir–In (2.77 Å) bonds per nm², for the two new faces together.", "The slab is bare and stoichiometric. A learned potential (PET-OMat) chose its cut and starting positions, from which r²SCAN relaxed it. A reconstruction may have been missed, and no other thickness was tried.", "The values leave out spin–orbit coupling."], "structure": {"cell": {"a": 7.494, "b": 8.349, "c": 5.345}, "sites": [["Ir", "4c", 0.1281, 0.25, 0.0625], ["In", "4c", 0.4913, 0.25, 0.918], ["In", "8d", 0.1687, 0.5537, 0.8634]], "relaxed_in": "r²SCAN", "starting_structure": "a calculated one from the Materials Project", "slab": {"atoms": 32, "thickness_A": 16.7, "surface_cell": {"a": 5.35, "b": 7.49, "gamma": 90.0}}}, "values": {"surface_energy_J_per_m2": 0.94, "work_function_eV": 4.0, "tensile_surface_stress_averaged_over_directions_N_per_m": 1.5, "outer_atoms_move_out_from_slab_middle_A": {"In": -0.12}}, "ground_state": {"method": "r²SCAN", "program": "dft", "energy_above_hull_meV_per_atom": 0, "magnetic_order": "none"}, "run_times": {"this_property": ["The learned potential PET-OMat, first guess at the structure, which DFT may not use (16 atoms): 6 s on 4 vCPUs (AMD EPYC).", "The learned potential PET-OMat, screening and relaxations of candidate slabs, 3 runs (at most 112 atoms): from 61 s (1 face) to 4.0 min (13 faces) on 16 vCPUs (Intel Xeon), summing to 6.0 min.", "r²SCAN relaxation in a fixed cell, 4 runs (cell with vacuum): from 34 s (32 atoms, 35 k-points, 5 steps) to 86 s (48 atoms, 20 k-points, 6 steps) on 16 vCPUs (AMD EPYC), summing to 3.9 min.", "r²SCAN single point, 7 runs: from 22 s (16 atoms, 693 k-points) to 3.7 min (48 atoms, 48 k-points, cell with vacuum) on 16 vCPUs, summing to 8.2 min.", "Together these used 4.9 vCPU-hours.", "These runs were for 4 cuts of its faces together."]}}